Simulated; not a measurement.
{"formula": "(C8H12N2)(C2H2O4)", "space_group": "P-1", "property": "spin–orbit splittings at the band edges", "method": {"name": "r²SCAN with spin–orbit coupling", "program": "dft", "known_error": "In our tests on 11 semiconductors with no atom heavier than tellurium, r²SCAN's split-off energies were typically 5% under the measured ones (in Carrier and Wei, arXiv:cond-mat/0403409), while its gaps are usually too narrow, and its spin splittings have had only one test against measurement (Sakano et al., arXiv:1205.3005)."}, "notes": ["The bands, and so the gap, were made self-consistent with spin–orbit coupling, with no atom moved.", "The crystal has an inversion, which with time reversal keeps every level twofold, so no band's spins are split.", "Coordinates of k are in the reciprocal axes of the conventional cell.", "The remaining notes are on the crystal's structure and ground state.", "In a crystal of molecules, the gap in r²SCAN+rVV10 was typically 35 to 45% narrower than by G₀W₀ in our tests."], "caution": "The crystal's structure or ground state is in some doubt; see the notes after the results.", "structure": {"cell": {"a": 3.67, "b": 8.268, "c": 8.523, "alpha": 81.48, "beta": 78.39, "gamma": 85.69}, "sites": [["C", "2i", 0.025, 0.4468, 0.0801], ["C", "2i", 0.1451, 0.955, 0.353], ["C", "2i", 0.1864, 0.8526, 0.4954], ["C", "2i", 0.3004, 0.9054, 0.191], ["C", "2i", 0.3843, 0.6892, 0.4917], ["H", "2i", 0.0547, 0.772, 0.8045], ["H", "2i", 0.1957, 0.5993, 0.4757], ["H", "2i", 0.2125, 0.7849, 0.1797], ["H", "2i", 0.2164, -0.0046, 0.0968], ["H", "2i", 0.3824, 0.3106, 0.6104], ["H", "2i", 0.3956, 0.1041, 0.8304], ["H", "2i", 0.4828, 0.6479, 0.604], ["O", "2i", 0.0781, 0.7029, 0.9133], ["O", "2i", 0.1461, 0.5, 0.1838], ["N", "2i", 0.0394, 0.8997, 0.6392]], "relaxed_in": "r²SCAN+rVV10", "starting_structure": "a measured one from the Crystallography Open Database"}, "values": {"r²SCAN_gap_without_the_coupling_eV": 3.24, "r²SCAN_gap_with_the_coupling_eV": 3.24, "valence_top_at": "Γ", "conduction_bottom_at": "zone-boundary point k = (0.5, 0.5, 0.5)", "valence_spin_splitting_meV": 0, "valence_spin_splitting_coefficient_α_eV_Å": 0, "conduction_spin_splitting_meV": 0, "conduction_spin_splitting_coefficient_α_eV_Å": 0}, "ground_state": {"method": "r²SCAN+rVV10", "program": "dft", "energy_above_hull_meV_per_atom": 154, "magnetic_order": "none"}, "notes_on_the_results": {"notes": ["Without the coupling, neither edge is a threefold level that lies clear of the other bands, so no split-off energy is given.", "The remaining notes are on the crystal's structure and ground state.", "Its volume ends 6% smaller than in the measured structure from which it began. The calculation leaves out thermal and zero-point expansion.", "Another structure of this formula, in space group P2_1/c, made of separate C₅H₇O₂N molecules, lies 20 meV per atom below the crystal."]}, "run_times": {"this_property": ["r²SCAN single point, 2 runs (30 atoms): 6 s (40 k-points) and 11 s (160 k-points) on 16 vCPUs (AMD EPYC).", "r²SCAN single point with band energies, 2 runs (30 atoms, 40 k-points): 8 s (bands at 51 k-points) and 10 s (bands at 153 k-points) on 16 vCPUs (AMD EPYC).", "r²SCAN+SOC single point with band energies (30 atoms, 40 k-points, with a search for the band edges over many further k-points): 12 s on 16 vCPUs (AMD EPYC).", "Together these used 13 vCPU-minutes."]}}